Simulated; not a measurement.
{"formula": "Zr2TiTe6", "space_group": "C2/m", "property": "optical response and colour of a metal", "method": {"name": "r²SCAN+rVV10", "program": "dft", "known_error": "In our tests on 21 metals, its reflectance near 633 nm missed the measured one by 4 percentage points in the median, but by 19 to 28 in copper, TiN and AuAl₂, and in an earlier test by 38 in VN."}, "notes": ["The spectrum is that of independent particles, without local fields or spin–orbit coupling. The free electrons' damping isn't calculated, but taken as 0.1 eV. The transitions between bands are smeared by 0.1 eV, and their lifetimes, which would smooth peaks and dips, are left out.", "A reflectance is a flat surface's at normal incidence, and the colour is that of its mirror reflection in daylight. They and ε are means over polarisations. The film is free-standing and has that mean ε, and the sunlight is AM1.5G. The sphere is far smaller than the wavelength, and a value for a range is a mean over photon energy. The dip is the lowest clear local minimum from 390 to 750 nm, and its place is only rough.", "Local fields would change ε most for light polarised perpendicular to its layers.", "The lowest plasmon is taken as the first energy at which ε₁ rises through zero with an ε₂ under 2, or under 5 if that zero is sharp. The strongest peak of energy loss can lie far higher. Over 8 eV ε₁ often grazes zero, so the plasmon can be many eV wide, and another zero could have counted. Its energy hasn't been tested against measurement."], "values": {"unscreened_plasma_energy_of_free_electrons_eV": 2.11, "least_unscreened_plasma_energy_over_polarisations_eV": 1.42, "polarisation_of_plasmon_and_onset": "in the direction in which the crystal conducts best", "lowest_plasmon_eV": 17.23, "interband_onset_eV": null, "reflectance_percent": {"450 nm": 31, "550 nm": 30, "633 nm": 40, "650 nm": 42}, "permittivity_at_633_nm": {"ε1": 1.5, "ε2": 7.2}, "dip_in_reflectance": {"wavelength_nm": 540, "reflectance_percent": 30}, "interband_ε2": {"0.5 eV": 3.9, "0.75 eV": 14, "1 eV": 21, "1.25 eV": 23, "1.5 eV": 21, "2 eV": 6.9, "3 eV": 7.9, "5 eV": 7.8}, "colour_CIELAB": {"L*": 64, "a*": 6, "b*": 1, "C*": 6}, "sunlight_absorbed_by_an_opaque_piece_percent": 58, "daylight_through_a_10_nm_film_percent": 52, "width_of_hyperbolic_range_eV": 0.02, "absorption_of_a_small_sphere_in_water_um2_per_um3": {"400 to 700 nm": 17, "700 to 1350 nm": 5.4}, "mean_interband_ε2_from_800_to_2500_nm": 18}, "structure": {"cell": {"a": 15.026, "b": 3.92, "c": 9.538, "beta": 107.63}, "sites": [["Zr", "4i", 0.3342, 0, 0.6692], ["Ti", "2a", 0, 0, 0], ["Te", "4i", 0.0203, 0, 0.3015], ["Te", "4i", 0.3116, 0, 0.3554], ["Te", "4i", 0.3638, 0, 0.9816]], "relaxed_in": "r²SCAN+rVV10", "starting_structure": "a calculated one from the Alexandria database"}, "ground_state": {"method": "r²SCAN+rVV10", "program": "dft", "energy_above_hull_meV_per_atom": 12, "magnetic_order": "none"}, "notes_on_the_results": {"notes": ["The free electrons' plasma energy is 2.11 eV (2.4 along b, 2.3 at 43° from c and 1.4 at 26° from a). The plasmon is given for light polarised in the direction in which the crystal conducts best. That polarisation's ε₁ first rises through zero at 0.49 eV, but with an ε₂ of 8.9 that is too damped to count as a plasmon. The lowest zero that is sharp, or has little loss, is the plasmon at 17.23 eV.", "Up to 8 eV, the mean ε₂ of the transitions between bands has local peaks of 23 at 1.3 eV and 10 at 3.8 eV. For light polarised in the direction in which the crystal conducts best, the ε₂ of the transitions between bands is already over 1 at 0.3 eV, the lowest energy that is looked at, so no onset is given. A clear window, in which it stays under 1 just above the plasmon, is looked for only where the plasmon lies under 5 eV.", "At 633 nm, by axis, ε is −2.4 + 7.7i along b, −1.6 + 8.0i at 45° from c and 8.3 + 6.1i at 27° from a. Depending on the polarisation, the reflectance runs from 30 to 46%, a contrast of 16 points.", "Between 0.5 and 5 eV, a small sphere of it in water absorbs with its most prominent peak at 2.01 eV, where its cross-section for each volume is 20 μm² per μm³ and ε is −1.4 + 7.2i for the polarisation that absorbs most. By 5 eV that cross-section has risen further, to 60. The sphere's plasmon needs ε₁ near −3.5 and a small ε₂.", "From 5.50 eV to 6.75 eV, ε₁ is negative for one polarisation and positive for another, and that is the widest of several such stretches. But to count as hyperbolic it has to be larger in size than ε₂ in both, and no such range is 0.05 eV wide. Within that stretch it comes nearest at 6.32 eV, where ε is −0.60 + 4.6i at 49° from c and 1.2 + 7.1i at 32° from a."]}, "run_times": {"this_property": ["r²SCAN+rVV10 single point with independent-particle optics (9 atoms, 270 k-points, 155 bands, k·p interpolation between the k-points): 65 s on 16 vCPUs (AMD EPYC)."]}}